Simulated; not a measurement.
{"formula": "Ca3Au2", "space_group": "R-3", "property": "plasma frequency and Fermi velocity", "method": {"name": "r²SCAN", "program": "The DFT code and BoltzTraP2 26.3.1", "known_error": "In our tests on 28 metals, its plasma frequencies missed the measured ones by 13% in the median and were mostly too high, most of all in the magnets Fe and FeSn, at 1.7 and 2.6 times the measured."}, "notes": ["BoltzTraP2 interpolated the bands from 1878 irreducible k-points. The sums over the Fermi surface are at 300 K, without spin–orbit coupling. The plasma frequency is Drude's, unscreened. All electrons are taken to have one mean free path λ, which isn't calculated. Correlations that make electrons heavier are left out."], "structure": {"cell": {"a": 9.066, "c": 17.496}, "sites": [["Ca", "3a", 0, 0, 0], ["Ca", "6c", 0, 0, 0.2007], ["Ca", "18f", 0.0073, 0.2579, 0.5935], ["Au", "18f", 0.0211, 0.6147, 0.5678]], "relaxed_in": "r²SCAN", "starting_structure": "a calculated one from the Open Quantum Materials Database"}, "values": {"plasma_frequency_eV": 2.84, "rms_fermi_velocity_1e5_m_per_s": 3.96, "resistivity_times_mean_free_path_1e-16_ohm_m2": 25.9, "lowest_plasma_frequency_eV": 2.66, "highest_plasma_frequency_eV": 3.16, "resistivity_times_mean_free_path_along_best_axis_1e-16_ohm_m2": 22.2, "resistivity_times_mean_free_path_along_worst_axis_1e-16_ohm_m2": 28.2}, "ground_state": {"method": "r²SCAN", "program": "dft", "energy_above_hull_meV_per_atom": 0, "magnetic_order": "none"}, "notes_on_the_results": {"notes": ["The plasma frequency is 2.66 eV in the ab plane and 3.16 along c, with a root mean square of 2.84. On their own k-mesh, these sums have 0.54 states per eV and atom at the Fermi level.", "The resistivity times λ is 28.2 × 10⁻¹⁶ Ω m² in the ab plane and 22.2 along c, with a harmonic mean of 25.9."]}, "run_times": {"this_property": ["r²SCAN single point with band energies, 10 runs (15 atoms, 5×5×5 k-mesh): from 13 s (bands at 32 k-points) to 58 s (bands at 939 k-points) on 16 vCPUs (AMD EPYC), summing to 5.9 min.", "BoltzTraP2, band interpolation and Boltzmann transport, 5 runs (15 atoms, 7 bands): from 3 s (32 irreducible k-points) to 18 s (1,878 irreducible k-points) on 4 vCPUs (AMD EPYC), summing to 31 s.", "Together these used 96 vCPU-minutes."]}}